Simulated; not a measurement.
{"property": "adsorption energy", "adsorbate": "hexyne", "adsorbate_name": "3-hexyne", "adsorbate_formula": "C6H10", "surface": "bare Cu₂O(111)", "series": ["Adsorption of hexyne on bare oxides, changing the oxide"], "definition": "The energy of the slab with one adsorbate, less those of the relaxed clean slab and the free adsorbate, so that a negative one means binding. It has no zero-point, thermal or spin–orbit term.", "method": "Plane-wave PAW DFT, with a dipole correction and Gaussian smearing of 0.01 eV, extrapolated to none. r²SCAN+rVV10 relaxed the slabs at a cutoff of 570 eV with the Γ point. rev-vdW-DF2, RPBE-D3, HSE06-D3 and ωB97M-V are self-consistent single points on those structures, at 510 eV (570 for ωB97M-V). D3 is the dftd3 library's, with zero damping for RPBE and Becke–Johnson damping for HSE06. The free adsorbate is in a box, at Γ, relaxed from a conformer that the learned potential OrbMol chose. The DFT code's cutoffs are the middle of a smooth edge, and its single points have its search for lower electronic states. The slab's runs have no spin, and that with the adsorbate was tested for a magnetic state.", "slab": "The slab was cut from the bulk crystal, with 4 trilayers, of which the lowest 2 are held. Its back is bare and relaxed. Its cell has 32 O and 64 Cu, and one adsorbate on one side, which is 0.81 per nm².", "search": "The learned potential PET-MAD with D3 and another learned potential proposed poses from 240 starts and 48 further moves. DFT took a few steps in 10 trials, and went on to relax 4. The search was for the whole molecule, and didn't look for its reactions, whose products may lie much lower. Starts were put in contact, so a barrier may lie between the gas and a structure here.", "known_errors": "Against 25 measured energies of small molecules on bare MgO, TiO₂ and ZnO, r²SCAN+rVV10 passed our check. It missed them by 0.12 eV on average (20% of their mean), always binding too strongly, and changes between like cases by 0.08 eV (23%). The other methods' errors in the energies were 9% in rev-vdW-DF2, 17% in RPBE-D3, 24% in HSE06-D3 and 19% in ωB97M-V. In 76 adsorptions of molecules on silicon and, less often, its oxide and nitride, mostly weak ones, the mean differences from our values corrected to CCSD(T) were 8% (0.05 eV) for r²SCAN+rVV10, 10% for rev-vdW-DF2, 12% for ωB97M-V, 15% for RPBE-D3 and 17% for HSE06-D3. In 70 random cases, two searches that were at least as thorough as this one differed by over 0.05 eV in five (by up to 1.2 eV, or about 50%), and in a sixth only one of them found a minimum with the molecule whole. So a lower structure is missed in a few per cent or more. In 25 cases, 1.3 to 2 times the area moved the energy by 0.02 eV on average (1%), and 0.19 at most. In 27 cases on nine crystalline faces, a slab half as thick again moved it by 0.01 eV on average (1%) and 0.08 at most, but on rutile TiO₂(110) the thickness moved it by up to 0.3 eV (12%).", "notes": ["This is the stoichiometric face, whose singly bonded Cu have sunk sideways, 1.6 Å from their sites, and move easily. A face without them may be more stable, and wasn't tried.", "The energies here count from a higher, metastable form."], "adsorption_energy_eV": {"r²SCAN+rVV10": -1.96, "rev-vdW-DF2": -1.72, "RPBE-D3": -1.61, "HSE06-D3": -2.01, "ωB97M-V": -1.78}, "agreement": "The 5 functionals agree on the sign. They span 0.40 eV, or 20% of r²SCAN+rVV10's value.", "in_r²SCAN+rVV10": {"geometry": {"about": "A bond here is a distance within 0.4 Å of the sum of two covalent radii, or 0.3 Å with H.", "binding": "1 of its C is bonded to 2 Cu of the surface; 1 of its C is bonded to 1 Cu and 1 O of the surface. Within the slab 1 Cu–O bond opened.", "bonds_to_the_surface": {"adsorbate C (which had bonds to 2 C) to surface Cu (which had bonds to 1 O)": {"ang": [1.9], "bond_index_ICOBI": [0.55]}, "adsorbate C (which had bonds to 2 C) to surface Cu (which had bonds to 2 O)": {"ang": [1.96, 2.15], "bond_index_ICOBI": [0.34, 0.21]}, "adsorbate C (which had bonds to 2 C) to surface O (which had bonds to 3 Cu)": {"ang": [1.38], "bond_index_ICOBI": [1.03]}}, "height_of_its_lowest_C_over_the_outermost_O_ang": 0.77, "its_most_changed_bonds_free_and_adsorbed_ang": {"C–C": [[1.205, 1.393], [1.453, 1.518], [1.453, 1.506], [1.532, 1.53]]}, "largest_move_in_the_slab_but_for_H_ang": {"Cu": 1.4}, "shortest_distance_to_its_periodic_images_ang": 5.48}, "parts_of_the_energy_eV": {"straining_the_slab": 2.55, "straining_the_adsorbate": 3.23, "between_its_periodic_images_without_the_slab": 0.01, "joining_the_two_in_those_shapes": -7.75}, "rVV10's_term_within_the_whole_eV": -0.46, "bader_charges_e": {"net_on_the_adsorbate's_atoms": 0.23, "at_its_closest_bonds_before_and_after": {"surface Cu (which had bonds to 1 O)": [0.32, 0.4], "surface O (which had bonds to 3 Cu)": [-1.08, -1.18], "adsorbate C (which had bonds to 2 C)": [-0.21, -0.32], "surface Cu (which had bonds to 2 O)": [0.65, 0.53]}}, "dipole_of_the_free_adsorbate_debye": 0.13, "shift_of_the_vacuum_level_on_adsorption_eV": -0.59, "other_relaxed_structures": [{"binding": "2 of its C are each bonded to 1 Cu of the surface.", "closest_bonds": ["adsorbate C (which had bonds to 2 C) to surface Cu (which had bonds to 1 O), 1.98 Å", "adsorbate C (which had bonds to 2 C) to surface Cu (which had bonds to 1 O), 2.02 Å"], "energy_from_the_same_zero_eV": -1.77}], "structure": {"about": "In Å, from the slab's nearest atom, with z along the outward normal.", "cell_ang": [[11.965, 0.0, 0.0], [-5.982, 10.362, 0.0], [0.0, 0.0, 33.0]], "adsorbate": ["C -2.39 2.09 3.06", "C -2.85 0.83 2.32", "C -2.05 0.63 1.05", "C -0.88 -0.13 1.05", "C -0.33 -0.97 2.18", "C -0.33 -2.47 1.88", "H -1.33 2.00 3.35", "H -2.97 2.25 3.97", "H -2.49 2.97 2.43", "H -3.91 0.94 2.06", "H -2.80 -0.03 2.99", "H 0.69 -0.63 2.36", "H -0.90 -0.78 3.09", "H -1.36 -2.85 1.80", "H 0.18 -3.03 2.67", "H 0.17 -2.70 0.93"], "nearest_atoms_of_the_slab": ["O 0.00 0.00 0.00", "Cu -2.59 1.50 -0.55", "Cu -2.59 -0.93 0.01", "Cu 1.33 -1.16 -0.50", "O -3.28 4.55 0.44", "Cu -0.09 1.73 -0.78", "Cu 0.09 -4.88 -1.04", "O 2.59 -2.43 -0.90", "Cu -1.67 4.13 -0.28", "Cu -2.99 -3.98 -0.53", "Cu 2.66 -4.18 -0.33", "O -0.10 -3.35 -2.17", "Cu -6.35 0.80 -0.32", "O -6.47 -0.79 0.53", "O -2.69 -5.63 0.14", "O -3.47 -2.25 -0.92", "Cu -4.60 3.59 -0.31", "Cu -5.10 -1.62 -0.30", "O -3.10 1.83 -2.32"]}}, "orbital_levels_from_the_vacuum_eV": {"about": "A thin slab's edges differ from a thick crystal's, and may be those of either face. An empty level within 1.2 eV of the vacuum is left out.", "r²SCAN+rVV10": {"clean_slab_over_the_whole_zone": {"highest_filled": -5.16, "lowest_empty": -4.29}, "free_adsorbate": {"highest_filled": -6.05}, "with_the_adsorbate_on_the_mesh": {"highest_filled": -4.58, "lowest_empty": -3.69, "shares_of_those_on_the_adsorbate": [0.03, 0.01]}}, "HSE06": {"clean_slab_over_the_whole_zone": {"highest_filled": -5.8, "lowest_empty": -3.76}, "free_adsorbate": {"highest_filled": -6.67}, "with_the_adsorbate_on_the_mesh": {"highest_filled": -5.16, "lowest_empty": -3.2, "shares_of_those_on_the_adsorbate": [0.13, 0.01]}}}, "runs_below": "They are those on the slab with its adsorbate, and any that ran out of memory. The references' had like inputs, and are left out with their warnings. The first steps were stopped after six on purpose, which the DFT code can call a failure.", "run_times": ["run in the DFT code that needed more memory, 3 runs: 30 to 844 s each on 8 vCPUs (AMD EPYC).", "relaxations with a learned potential, and not DFT (112 atoms): 58 s on one shared H100.", "search for poses with the learned potential PET-MAD-S 1.6.0 and D3 (112 atoms): 1,434 s on 16 vCPUs (AMD EPYC).", "r²SCAN+rVV10 first steps from several poses in the DFT code, 3 runs (112 atoms): 486 to 626 s each on 8 vCPUs (AMD EPYC, Intel Xeon).", "r²SCAN+rVV10 relaxation, 4 runs (112 atoms): 207 to 1,558 s each on 8 vCPUs (AMD EPYC, Intel Xeon).", "r²SCAN+rVV10 single point, 3 runs (112 atoms): 568 to 2,262 s each on 8 vCPUs (AMD EPYC, Intel Xeon).", "rev-vdW-DF2 and RPBE single points (112 atoms): 82 s on 8 vCPUs (Intel Xeon).", "HSE06 single point (112 atoms): 1,602 s on 8 vCPUs (Intel Xeon).", "ωB97M-V single point (112 atoms): 3,950 s on 16 vCPUs (Intel Xeon)."]}